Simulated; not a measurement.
{"formula": "Cs2MnVS4", "space_group": "Fddd", "property": "electric field gradients and quadrupole couplings", "method": {"name": "r²SCAN+rVV10", "program": "dft", "known_error": "In our tests on 74 crystals, none a known magnet or with a U, 83 quadrupole couplings lay typically 10% from the measured ones, but small ones can be far off, and in four salts with nearly degenerate d orbitals Fe's Mössbauer splittings were mostly 1.6 to 3 times too large."}, "notes": ["The gradients are for atoms at rest. Vzz is the tensor's principal value of largest size. A coupling is the size of eQVzz/h, for the isotope's tabulated quadrupole moment Q (Stone, IAEA, INDC(NDS)-0833, 2021).", "The gradients are those of the magnetic state, whose order, uneven filling of the orbitals or slight distortion can give a site a gradient or an asymmetry that the structure's symmetry forbids. Where it makes a site's atoms differ, the largest is given. An NQR line leaves out the hyperfine field of that order, which would split it.", "The remaining notes are on the crystal's structure and ground state.", "Without a U, the gap in r²SCAN+rVV10 of a compound with moments on an open d shell can be several times too narrow.", "r²SCAN+rVV10 can choose the wrong magnetic order, or give one to a crystal that really has none."], "caution": "Some of these results are doubtful; see the notes after them.", "structure": {"origin_choice": 2, "cell": {"a": 5.639, "b": 13.944, "c": 24.38}, "sites": [["Cs", "16g", -0.375, 0.125, 0.3022], ["Mn", "8a", 0.125, 0.125, 0.125], ["V", "8b", 0.125, 0.125, 0.625], ["S", "32h", 0.1026, 0.2829, 0.9265]], "relaxed_in": "r²SCAN+rVV10", "starting_structure": "a calculated one from the Alexandria database"}, "values": {"sites": {"Cs": {"Vzz_1e21_V_per_m2": 1.93, "asymmetry": 0.93, "isotope": "133Cs", "quadrupole_coupling_size_MHz": 0.16, "highest_NQR_line_MHz": 0.031}, "Mn": {"Vzz_1e21_V_per_m2": -4.05, "asymmetry": 0.07, "isotope": "55Mn", "quadrupole_coupling_size_MHz": 32.3, "highest_NQR_line_MHz": 9.68}, "V": {"Vzz_1e21_V_per_m2": -7.33, "asymmetry": 0.07, "Vzz_axis": "along a", "isotope": "51V", "quadrupole_coupling_size_MHz": 9.21, "highest_NQR_line_MHz": 1.97}, "S": {"Vzz_1e21_V_per_m2": 0.69, "asymmetry": 0.29, "isotope": "33S", "quadrupole_coupling_size_MHz": 1.15, "highest_NQR_line_MHz": 0.585}}}, "ground_state": {"method": "r²SCAN+rVV10", "program": "dft", "energy_above_hull_meV_per_atom": 16, "magnetic_order": "ferrimagnetic", "kind_of_order_is_decided_in_this_method": false}, "notes_on_the_results": {"notes": ["By Löwdin's projections, V's d orbitals hold 3.75 electrons, and dxy + dx²−y² − (dxz + dyz)/2 − dz² is −0.52, with z along the axis of Vzz. These counts move charge from anions to cations, so they compare only between sites with like neighbours, and to about 0.03 electron. A positive imbalance makes Vzz more positive, but uneven p orbitals, which aren't counted, often outweigh it.", "Where the asymmetry is near 1, Vzz's sign and axis say little.", "The remaining notes are on the crystal's structure and ground state.", "The crystal's relaxation moved far from the starting structure.", "The magnetic order is undecided, since the lowest states are too close to rank with confidence."]}, "run_times": {"this_property": ["r²SCAN+rVV10 single point with electric field gradients (32 atoms, 48 k-points, spin-polarised): 2.8 min on 16 vCPUs (Intel Xeon).", "r²SCAN+rVV10 single point (32 atoms, 48 k-points, spin-polarised): 3.7 min on 16 vCPUs (Intel Xeon).", "Together these used 1.7 vCPU-hours."]}}